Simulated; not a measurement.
{"formula": "Ba2Bi2O5", "space_group": "P2_1/c", "property": "vacancy", "of": {"defect": "Bi vacancy", "charge": 0}, "method": {"name": "r²SCAN supercell, relaxed in a fixed cell", "program": "dft", "known_error": "In 25 pure metals the vacancy's energy was 0.3 eV from the measured one on average and up to 1.1 eV off, and five vacancies other than O's in compounds with a gap were 0.2 to 1.1 eV too low; no alloy or metallic compound was checked, and of magnetic compounds only two oxides, whose O vacancies were 0.3 and 0.9 eV too high."}, "notes": ["It is in a supercell of 72 atoms that repeats every 11.5 Å.", "In the compound the chemical potential of Bi is at most its element's, and wherever it is lower, the vacancy costs less by as much.", "Only the neutral defect was calculated, though in a crystal with a gap a charged one may cost less.", "The values leave out spin–orbit coupling.", "The remaining notes are on the crystal's structure and ground state.", "With spin–orbit coupling a gap in r²SCAN is usually too narrow, so it needn't be nearer the real one than the gap without."], "caution": "Some of these results are doubtful; see the notes after them.", "structure": {"cell": {"a": 7.415, "b": 7.543, "c": 6.167, "beta": 100.4}, "sites": [["Ba", "4e", 0.3664, 0.0759, 0.2243], ["Bi", "4e", 0.1293, 0.6199, 0.2298], ["O", "2a", 0, 0, 0], ["O", "4e", 0.3089, 0.7313, 0.961], ["O", "4e", 0.3138, 0.0874, 0.7567]], "relaxed_in": "r²SCAN", "starting_structure": "a calculated one from the Materials Project"}, "values": {"formation_energy_with_its_atom_put_in_its_element_eV": 4.63, "the_same_with_no_atom_moved_eV": 7.29, "element_as": "rhombohedral Bi (space group R-3m)", "change_of_net_moment_muB": 1.0}, "ground_state": {"method": "r²SCAN", "program": "dft", "energy_above_hull_meV_per_atom": 0, "magnetic_order": "none"}, "notes_on_the_results": {"notes": ["Relaxing moves the nearest atoms: 4 O by between 0.62 Å inwards and 0.41 Å outwards. That counts only the distance from the site, and the whole move is up to 1.04 Å. The distances that shorten by 0.4 Å or more, to under 3.6 Å, are 1 Ba–O from 3.20 to 2.67 Å, 1 O–O from 3.06 to 1.33 Å and 1 Bi–O from 3.97 to 3.43 Å.", "The crystal's gap in r²SCAN is 2.33 eV, and the vacancy leaves 1.0 empty states in it, about 0.9 eV above the valence band.", "Many real oxides, nitrides and halides trap a hole on one or two anions beside a cation's vacancy, and a functional without exact exchange tends to spread it. So such a vacancy's empty levels may lie much deeper in the gap, and nothing here shows that it is a shallow acceptor.", "A learned potential (PET-OMat) gave DFT its first guess. It also pushed the atoms around this vacancy to look for other minima, and the lowest that it reached in that way led DFT to the form that counts. Such a search can miss a still lower one. Four further starting structures for DFT had a new bond between two of the vacancy's anions. Those gave no clearly lower form. Also relaxed: the same site from a starting structure with bonded anions, 0.35 eV higher (its largest move is O's 1.97 Å and its shortest new contact is O–O at 1.34 Å); the same site from its first guess, 0.73 eV higher (its largest move is O's 1.19 Å and its shortest new contact is Bi–O at 2.12 Å); the same site from a starting structure with bonded anions, 1.02 eV higher (its largest move is O's 1.68 Å and its shortest new contact is O–O at 1.48 Å); the same site from a starting structure with bonded anions, 1.31 eV higher.", "The remaining notes are on the crystal's structure and ground state.", "Learned potentials relaxed some other structures of this formula and put them higher, and DFT didn't calculate them, so one may still be lower.", "Without spin–orbit coupling, a wide gap in r²SCAN of an oxide of Bi is typically within about 10% of the measured edge of absorption."]}, "run_times": {"this_property": ["The learned potential PET-OMat, relaxations of a supercell with a vacancy (71 atoms, 1 defect position): 59 s on 16 vCPUs (Intel Xeon).", "r²SCAN relaxation in a fixed cell, 15 runs (9 k-points): from 60 s (72 atoms, 6 steps) to 5.5 min (71 atoms, spin-polarised, 9 steps) on 16 vCPUs (AMD EPYC), summing to 39 min.", "r²SCAN single point, 16 runs (71 atoms, spin-polarised): from 61 s to 2.0 min (both of those: 9 k-points) on 16 vCPUs (AMD EPYC), summing to 22 min.", "r²SCAN single point, 2 runs (18 atoms): 17 s (36 k-points) and 23 s (64 k-points) on 4 vCPUs (AMD EPYC).", "Together these used 17 vCPU-hours.", "Its runs, timed or not, include those on the perfect crystal, but not any shared ones behind its element's energy."]}}